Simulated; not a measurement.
{"formula": "NbS3", "space_group": "P-1", "property": "refractive index and optical absorption", "method": {"name": "r²SCAN+rVV10 by independent particles, moved to HSE06's gap, without excitons, local fields, phonons or spin–orbit coupling", "program": "dft", "known_error": "In our tests on 54 crystals with direct gaps over 1.2 eV, it missed the refractive index measured below the gap by 3% on average, while Abbe numbers were about a quarter too high, and absorption near the edge was often only half the measured."}, "notes": ["Local fields would lower the index and the absorption most for light polarised perpendicular to its layers. In our tests on four layered semiconductors, that index less the one within the layers was 0.2 to 0.6 too high, so a large birefringence may be half the real one, and a small one many times too small or of the wrong sign.", "The onsets share the error of HSE06's gap. In our tests on 150 semiconductors to which it gave 1 to 4 eV, HSE06 missed the measured gap by 0.3 eV on average, and was up to about 1 eV too narrow in ionic ones.", "Coordinates of k are in the reciprocal axes of the conventional cell."], "caution": "Some of these results are doubtful; see the notes after them.", "structure": {"cell": {"a": 4.995, "b": 6.754, "c": 9.184, "alpha": 90.07, "beta": 97.19, "gamma": 90.02}, "sites": [["Nb", "2i", 0.2137, 0.0973, 0.3447], ["Nb", "2i", 0.2167, 0.6492, 0.3537], ["S", "2i", 0.0244, 0.6229, 0.8126], ["S", "2i", 0.0352, 0.133, 0.837], ["S", "2i", 0.26, 0.3661, 0.544], ["S", "2i", 0.2651, 0.8856, 0.5633], ["S", "2i", 0.3662, 0.8678, 0.1564], ["S", "2i", 0.3779, 0.3764, 0.1857]], "relaxed_in": "r²SCAN+rVV10", "starting_structure": "a calculated one from the Materials Project"}, "values": {"refractive_index_at_long_wavelengths": 3.11, "electronic_permittivity": 9.66, "refractive_index_at_589_nm": 3.43, "refractive_index_at_589_nm_by_polarisation": {"along c": 2.99, "perpendicular to the bc plane": 3.14, "along b": 4.07}, "birefringence_at_long_wavelengths": 0.487, "birefringence_at_589_nm": 1.087, "abbe_number": null, "onset_of_direct_absorption_at_1_per_μm_eV": 1.4, "onset_above_band_gap_eV": 0.31, "onset_of_direct_absorption_at_10_per_μm_eV": 2.46, "direct_absorption_at_589_nm_per_μm": 2.8, "efficiency_of_an_ideal_solar_cell_0.5_μm_thick_by_direct_absorption_percent": 23.1}, "ground_state": {"method": "r²SCAN+rVV10", "program": "dft", "energy_above_hull_meV_per_atom": 21, "magnetic_order": "none"}, "notes_on_the_results": {"notes": ["Every transition is moved up by 0.64 eV, which makes the least direct gap 1.40 eV, as in HSE06. The band gap in HSE06 is 1.09 eV, and without phonons nothing is absorbed between the two.", "The transition across r²SCAN+rVV10's least direct gap, at a point near k = (0.45, −0.04, 0.18), is weak: its Kane energy 2|p|²/m is 0.15 eV, as a mean over polarisations. The first transition at that point whose mean Kane energy is 1 eV or more lies 2.18 eV higher.", "Some polarisation reaches 1 per μm at 1.40 eV, and at 1.55 eV all of them do, a spread of 0.14 eV.", "Up to 8 eV, the mean ε₂, smoothed, has peaks of 1.8 at 1.7 eV, 6.7 at 3.3 eV and 13 at 5.0 eV.", "Light of 589 nm lies above the direct gap, so the index there is the real part of a complex one, which we haven't tested and which can change fast with the wavelength. The mean index rises by 0.3891 from 656 to 486 nm, for an Abbe number of 6.3, which doesn't count, since the crystal absorbs at or near those wavelengths.", "Sunlight (AM1.5G) offers 44.4 mA/cm² above the band gap of 1.09 eV, of which a film 500 nm thick on a mirror, with no reflection at its front, absorbs 31.8. With only the radiative loss of a perfect absorber with that gap, a film's efficiency would be 23.1%. That counts only direct absorption. With so indirect a gap a real film also absorbs with a phonon's help, as silicon does, and could be far more efficient.", "The remaining notes are on the crystal's structure and ground state.", "The crystal lies 21 meV per atom above another structure of this formula, one from the Materials Project in space group P2_1/m.", "In r²SCAN+rVV10, a gap as narrow as this crystal's is often half the real one, or less."]}, "run_times": {"this_property": ["HSE06 single point with band energies (16 atoms, 64 k-points, bands at 5 k-points): 2.8 min on 32 vCPUs (Intel Xeon).", "r²SCAN+rVV10 single point with independent-particle optics, 2 runs (16 atoms, 108 k-points): 23 s (1 k-point for the optics, 43 empty bands) and 8.6 min (80 empty bands) on 16 vCPUs.", "Together these used 3.9 vCPU-hours."]}}